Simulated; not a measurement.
{"formula": "BiSnMoO6", "space_group": "P4_2nm", "property": "Mössbauer parameters", "of": {"nucleus": "119Sn"}, "method": {"name": "r²SCAN", "program": "dft", "known_error": "In our tests its isomer shifts missed 27 measured ones by 0.12 mm/s on average, and its splittings were typically a quarter off, and too large for tin(II)."}, "notes": ["The parameters are for atoms at rest. They are calculated without the U, on the structure and in the magnetic order that r²SCAN+U gave. The splitting has the sign of eQVzz, for the excited nucleus's tabulated quadrupole moment Q of −132 mb (Stone, IAEA, INDC(NDS)-0833, 2021).", "The hyperfine field rests on the calculated magnetic order, leaves out its orbital and dipolar parts, and isn't given as a value. At Sb in Pd₂MnSb it was 15% too large (Phys. Rev. C 13, OSTI 7362589).", "The isomer shift is against CaSnO₃ or SnO₂, from the density at the nucleus by a straight line that is fitted to measured shifts. How well it ranks similar crystals hasn't been tested.", "Spin–orbit coupling is left out, which can move the gradients at and beside Bi and Sn. In our tests it moved some heavy elements' by next to nothing, and Bi's in Bi₂Se₃ by over half.", "The gradients are those of the magnetic state, whose order, uneven filling of the orbitals or slight distortion can give a site a gradient or an asymmetry that the structure's symmetry forbids.", "The remaining notes are on the crystal's structure and ground state.", "The gap in r²SCAN+U may be too narrow, but a U on Mo or W can also open a gap in a crystal that is really a metal.", "r²SCAN+U can choose the wrong magnetic order, or give one to a crystal that really has none.", "A U can give moments to a compound with one d electron that really has none, as it does the metal SrVO₃, and VO₂, whose ions really pair."], "caution": "The crystal's structure or ground state is in some doubt; see the notes after the results.", "structure": {"cell": {"a": 4.886, "c": 9.948}, "sites": [["Bi", "2a", 0, 0, 0], ["Sn", "2a", 0, 0, 0.3417], ["Mo", "2a", 0, 0, 0.671], ["O", "4c", 0.1737, 0.1737, 0.5136], ["O", "4c", 0.2048, 0.2048, 0.8279], ["O", "4c", 0.2288, 0.2288, 0.1981]], "relaxed_in": "r²SCAN+U (U = 2.7 eV on Mo)", "starting_structure": "a calculated one from the Alexandria database"}, "values": {"sites": {"Sn": {"isomer_shift_mm_per_s": 0.24, "quadrupole_splitting_mm_per_s": 0.68, "Vzz_1e21_V_per_m2": -7.53, "asymmetry": 0.76, "Vzz_axis": "at right angles to c (towards a neighbouring O)", "contact_hyperfine_field_T": null}}}, "ground_state": {"method": "r²SCAN+U", "program": "dft", "energy_above_hull_meV_per_atom": 120, "magnetic_order": "ferromagnetic"}, "notes_on_the_results": {"notes": ["At Sn the calculation gives a contact hyperfine field of +58.1 T, counted as positive along the crystal's net spin moment.", "By Löwdin's projections, Sn's valence shell holds 0.87 s and 1.46 p electrons, of which the p orbital along the axis of Vzz holds 0.50 electrons, and the two across it 0.48 each on average. These counts move charge from anions to cations, so they compare only between sites with like neighbours, and to about 0.03 electron. So small an imbalance says little about the gradient. In a few test crystals an s electron was worth about +3.6 mm/s of shift, and a p electron −0.4.", "The remaining notes are on the crystal's structure and ground state.", "The electrons with a U may settle in several states, and this is the lowest that a search found in this cell."]}, "run_times": {"this_property": ["r²SCAN single point (18 atoms, 75 k-points, spin-polarised): 16 s on 4 vCPUs (AMD EPYC).", "r²SCAN single point, 2 runs (18 atoms, 192 k-points, spin-polarised): 14 to 26 s each on 16 vCPUs (AMD EPYC).", "r²SCAN single point with electric field gradients (18 atoms, 192 k-points, spin-polarised): 19 s on 16 vCPUs (AMD EPYC).", "Together these used 17 vCPU-minutes."]}}